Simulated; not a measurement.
{"formula": "Ba4PI2Br", "space_group": "P2/m", "property": "Bader charges", "method": {"name": "r²SCAN+rVV10, with Bader's analysis of the density", "program": "our DFT code", "known_error": "In our tests on over 100 crystals, our DFT code's and VASP's mean charges of an element differed by 0.01 e in the median, and by about 0.3 e at most, in perchlorates, where our DFT code's match a calculation with all the electrons."}, "notes": ["Sites are numbered by element in the order of the structure's list, and are given only where an element's atoms differ by 0.05 e or more.", "A Bader charge is not an oxidation state: in a salt it's usually smaller, and in an alloy it also counts how the atoms share the space.", "Our own script averages the atoms' charges, and gives any maximum of the density on a bond between two like atoms of a non-metal or metalloid to those atoms.", "Electrons between the atoms, as in an electride, count as an atom's unless the density has a maximum there.", "The values leave out spin–orbit coupling."], "structure": {"cell": {"a": 8.159, "b": 4.702, "c": 8.496, "beta": 108.47}, "sites": [["Ba", "2m", 0.242, 0, 0.7787], ["Ba", "2n", 0.222, 0.5, 0.2115], ["P", "1a", 0, 0, 0], ["I", "1f", 0, 0.5, 0.5], ["I", "1g", 0.5, 0, 0.5], ["Br", "1e", 0.5, 0.5, 0]], "relaxed_in": "r²SCAN+rVV10", "starting_structure": "a calculated one from the Alexandria database"}, "values": {"mean_charges_e": {"Ba": 1.23, "P": -2.03, "I": -0.95, "Br": -0.99}, "charges_of_unlike_sites_e": {"Ba1": 1.2, "Ba2": 1.26}, "mean_basin_volumes_Å3": {"Ba": 30.9, "P": 43.2, "I": 51.6, "Br": 39.4}}, "ground_state": {"method": "r²SCAN+rVV10", "program": "our DFT code", "energy_above_hull_meV_per_atom": 16, "magnetic_order": "none"}, "run_times": {"this_property": ["Our DFT code, r²SCAN+rVV10 single point with Bader charges (8 atoms, 288 k-points): 24 s on 16 vCPUs (Intel Xeon)."]}}